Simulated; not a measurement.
{"formula": "YScTe3", "space_group": "P2_1/m", "property": "band gap", "method": {"name": "HSE06, without phonons or spin–orbit coupling, but for the values that name the coupling", "program": "dft", "known_error": "In our tests on 150 semiconductors to which it gave 1 to 4 eV, HSE06 missed the measured gap by 0.3 eV on average, and was up to about 1 eV too narrow in ionic ones."}, "notes": ["The change that spin–orbit coupling makes to the gap is from HSE06 made self-consistent with it.", "In our tests on 16 gaps under 4 eV, HSE06 with the coupling was 0.2 eV narrower than measured on average, and it can be 1 eV narrower in an ionic crystal."], "structure": {"cell": {"a": 7.252, "b": 4.233, "c": 10.797, "beta": 101.26}, "sites": [["Y", "2e", 0.1396, 0.25, 0.1485], ["Sc", "2e", 0.2701, 0.25, 0.5111], ["Te", "2e", 0.5319, 0.25, 0.3365], ["Te", "2e", 0.7403, 0.25, 0.0103], ["Te", "2e", 0.9571, 0.25, 0.6504]], "relaxed_in": "r²SCAN+rVV10", "starting_structure": "a calculated one from the Alexandria database"}, "values": {"band_gap_eV": 1.04, "gap_type": "direct", "valence_top_at": "Γ", "conduction_bottom_at": "Γ", "least_direct_gap_eV": 1.04, "band_gap_with_spin_orbit_eV": 0.79, "least_direct_gap_with_spin_orbit_eV": 0.79}, "ground_state": {"method": "r²SCAN+rVV10", "program": "dft", "energy_above_hull_meV_per_atom": 42, "band_gap_eV": 0.66, "band_gap_with_spin_orbit_eV": 0.42, "magnetic_order": "none"}, "run_times": {"this_property": ["HSE06 single point with band energies, 2 runs (10 atoms): 18 s (12 k-points, bands at 1 k-point) and 44 s (48 k-points, bands at 5 k-points) on 16 vCPUs (AMD EPYC).", "HSE06+SOC single point with band energies (10 atoms, 12 k-points, bands at 1 k-point): 91 s on 16 vCPUs (AMD EPYC).", "Together these used 41 vCPU-minutes."]}}